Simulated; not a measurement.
{"formula": "Zr3TiAs2", "space_group": "Immm", "property": "plasma frequency and Fermi velocity", "method": {"name": "r²SCAN", "program": "The DFT code and BoltzTraP2 26.3.1", "known_error": "In our tests on 28 metals, its plasma frequencies missed the measured ones by 13% in the median and were mostly too high, most of all in the magnets Fe and FeSn, at 1.7 and 2.6 times the measured."}, "notes": ["BoltzTraP2 interpolated the bands from 6132 irreducible k-points. The sums over the Fermi surface are at 300 K, without spin–orbit coupling. The plasma frequency is Drude's, unscreened. All electrons are taken to have one mean free path λ, which isn't calculated. Correlations that make electrons heavier are left out.", "These are the figures of the magnetic order that is given, and can change much with that order."], "caution": "The crystal's structure or ground state is in some doubt; see the notes after the results.", "values": {"plasma_frequency_eV": 2.41, "rms_fermi_velocity_1e5_m_per_s": 3.35, "resistivity_times_mean_free_path_1e-16_ohm_m2": 32.3, "lowest_plasma_frequency_eV": 1.97, "highest_plasma_frequency_eV": 2.71, "resistivity_times_mean_free_path_along_best_axis_1e-16_ohm_m2": 25.0, "resistivity_times_mean_free_path_along_worst_axis_1e-16_ohm_m2": 47.0}, "structure": {"cell": {"a": 3.813, "b": 3.923, "c": 15.06}, "sites": [["Zr", "2a", 0, 0, 0], ["Zr", "4j", 0.5, 0, 0.179], ["Ti", "2c", 0.5, 0.5, 0], ["As", "4j", 0.5, 0, 0.3661]], "relaxed_in": "r²SCAN", "starting_structure": "a calculated one from the Alexandria database"}, "ground_state": {"method": "r²SCAN", "program": "dft", "energy_above_hull_meV_per_atom": 20, "magnetic_order": "antiferromagnetic"}, "notes_on_the_results": {"notes": ["The plasma frequency is 2.71 eV along a, 2.51 along b and 1.97 along c, with a root mean square of 2.41. On their own k-mesh, these sums have 0.37 states per eV and atom at the Fermi level.", "The resistivity times λ is 25.0 × 10⁻¹⁶ Ω m² along a, 31.6 along b and 47.0 along c, with a harmonic mean of 32.3.", "The remaining notes are on the crystal's structure and ground state.", "Only some starts reach its moments, and DFT often gives such a metal moments that the real one lacks, so this one's may not be real."]}, "run_times": {"this_property": ["r²SCAN single point with band energies, 18 runs (12 atoms, 400 k-points, spin-polarised): from 42 s (bands at 112 k-points) to 77 s (bands at 766 k-points) on 16 vCPUs (AMD EPYC), summing to 19 min.", "BoltzTraP2, band interpolation and Boltzmann transport, 4 runs (12 atoms, 14 bands): from 2 s (112 irreducible k-points) to 18 s (2,018 irreducible k-points) on 4 vCPUs (AMD EPYC), summing to 29 s.", "BoltzTraP2, band interpolation and Boltzmann transport (12 atoms, 14 bands, 6,132 irreducible k-points): 2.2 min on 32 vCPUs (AMD EPYC).", "Together these used 6.4 vCPU-hours."]}}